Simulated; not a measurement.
{"formula": "CaCoGe2O6", "space_group": "C2/c", "property": "infrared spectrum", "method": {"name": "r²SCAN+U (U = 2.3 eV on Co), from the harmonic vibrations at Γ and the Born charges, with those charges from Berry phases, and with the electronic permittivity in HSE06", "program": "dft", "known_error": "In our tests of r²SCAN on 200 measured infrared and Raman lines of 41 crystals, half of the frequencies were within 1.6% and nine in ten within 7%, soft ones worst, but no intensity was compared with a measurement; none of those tests was on a magnet."}, "notes": ["In our tests HSE06's electronic permittivity was 5% below the measured one in MnO, and 7 to 25% below PBEsol+U's in four oxides.", "By symmetry, the optical modes are 14Ag + 16Bg, seen in Raman spectra alone; and 13Au + 14Bu, seen in infrared spectra alone.", "Only a few kinds of bond are examined in naming a mode's motion, so it may also stretch others.", "The lines are at their harmonic, transverse frequencies. Stability away from Γ wasn't calculated. Intensities are areas, averaged over directions and for a mole of the formula as it's written. A relative one has the largest as 100, and is null where symmetry forbids the line. Brackets give the direction of the field that is absorbed. Only the main shares of the kinetic energy are given.", "The remaining notes are on the crystal's structure and ground state.", "In our tests on oxides, the gap in r²SCAN with a U missed measured ones by 0.5 eV on average, and was about as often too wide as too narrow.", "r²SCAN+U can choose the wrong magnetic order, or give one to a crystal that really has none."], "caution": "Some of these results are doubtful; see the notes after them.", "structure": {"cell": {"a": 10.163, "b": 8.946, "c": 5.452, "beta": 105.04}, "sites": [["Ca", "4e", 0, 0.1964, 0.25], ["Co", "4e", 0, 0.5907, 0.25], ["Ge", "8f", 0.2154, 0.0984, 0.7717], ["O", "8f", 0.1089, 0.4072, 0.1362], ["O", "8f", 0.1367, 0.2631, 0.6553], ["O", "8f", 0.1413, 0.0293, 0.0144]], "relaxed_in": "r²SCAN+U (U = 2.3 eV on Co)", "starting_structure": "a calculated one from the Materials Project"}, "values": {"infrared_active_lines": 27, "strongest_line_cm-1": 763, "its_intensity_km_per_mol": 1005, "total_intensity_km_per_mol": 5895, "highest_polar_longitudinal_frequency_cm-1": 872, "lines": [{"frequency_cm-1": 92, "symmetry": "Ag", "relative_intensity": null, "raman_active": true, "kinetic_energy": "Ge 62%, O 37%"}, {"frequency_cm-1": 97, "symmetry": "Bg", "relative_intensity": null, "raman_active": true, "kinetic_energy": "Ge 59%, O 20%, Ca 16%"}, {"frequency_cm-1": 123, "symmetry": "Bu (⊥ b)", "relative_intensity": 3, "raman_active": false, "kinetic_energy": "O 34%, Co 30%, Ca 18%"}, {"frequency_cm-1": 142, "symmetry": "Bu (⊥ b)", "relative_intensity": 1, "raman_active": false, "kinetic_energy": "Ca 34%, Ge 24%, O 22%"}, {"frequency_cm-1": 143, "symmetry": "Ag", "relative_intensity": null, "raman_active": true, "kinetic_energy": "Ge 49%, Ca 28%, O 21%"}, {"frequency_cm-1": 143, "symmetry": "Bg", "relative_intensity": null, "raman_active": true, "kinetic_energy": "O 43%, Co 31%, Ge 17%"}, {"frequency_cm-1": 149, "symmetry": "Bg", "relative_intensity": null, "raman_active": true, "kinetic_energy": "Ca 58%, Co 16%"}, {"frequency_cm-1": 150, "symmetry": "Au (∥ b)", "relative_intensity": 2, "raman_active": false, "kinetic_energy": "O 35%, Co 33%, Ge 31%"}, {"frequency_cm-1": 157, "symmetry": "Ag", "relative_intensity": null, "raman_active": true, "kinetic_energy": "Co 46%, Ge 27%, O 20%"}, {"frequency_cm-1": 163, "symmetry": "Bg", "relative_intensity": null, "raman_active": true, "kinetic_energy": "Ca 47%, Co 20%, O 19%"}, {"frequency_cm-1": 186, "symmetry": "Au (∥ b)", "relative_intensity": 10, "raman_active": false, "kinetic_energy": "Ca 56%, Ge 28%"}, {"frequency_cm-1": 187, "symmetry": "Ag", "relative_intensity": null, "raman_active": true, "kinetic_energy": "O 70%, Ge 16%"}, {"frequency_cm-1": 200, "symmetry": "Bg", "relative_intensity": null, "raman_active": true, "kinetic_energy": "Co 57%, Ge 26%, O 15%"}, {"frequency_cm-1": 202, "symmetry": "Bu (⊥ b)", "relative_intensity": 10, "raman_active": false, "kinetic_energy": "O 52%, Ge 21%, Co 16%"}, {"frequency_cm-1": 221, "symmetry": "Bu (⊥ b)", "relative_intensity": 30, "raman_active": false, "kinetic_energy": "O 47%, Co 32%"}, {"frequency_cm-1": 230, "symmetry": "Bu (⊥ b)", "relative_intensity": 5, "raman_active": false, "kinetic_energy": "Ca 35%, O 24%, Co 21%"}, {"frequency_cm-1": 235, "symmetry": "Ag", "relative_intensity": null, "raman_active": true, "kinetic_energy": "Co 33%, Ca 26%, O 24%"}, {"frequency_cm-1": 240, "symmetry": "Au (∥ b)", "relative_intensity": 2, "raman_active": false, "kinetic_energy": "O 48%, Ge 35%"}, {"frequency_cm-1": 245, "symmetry": "Bg", "relative_intensity": null, "raman_active": true, "kinetic_energy": "Ge 37%, O 36%, Co 21%"}, {"frequency_cm-1": 255, "symmetry": "Au (∥ b)", "relative_intensity": 0, "raman_active": false, "kinetic_energy": "O 43%, Ge 28%, Co 23%"}, {"frequency_cm-1": 258, "symmetry": "Bu (⊥ b)", "relative_intensity": 3, "raman_active": false, "kinetic_energy": "O 43%, Ca 38%, Ge 16%"}, {"frequency_cm-1": 265, "symmetry": "Ag", "relative_intensity": null, "raman_active": true, "kinetic_energy": "Ge 45%, O 32%"}, {"frequency_cm-1": 279, "symmetry": "Bg", "relative_intensity": null, "raman_active": true, "kinetic_energy": "O 77%"}, {"frequency_cm-1": 284, "symmetry": "Au (∥ b)", "relative_intensity": 9, "raman_active": false, "kinetic_energy": "O 41%, Ge 39%"}, {"frequency_cm-1": 289, "symmetry": "Bg", "relative_intensity": null, "raman_active": true, "kinetic_energy": "O 32%, Ge 30%, Ca 29%"}, {"frequency_cm-1": 293, "symmetry": "Bu (⊥ b)", "relative_intensity": 23, "raman_active": false, "kinetic_energy": "O 41%, Ca 24%, Ge 18%"}, {"frequency_cm-1": 295, "symmetry": "Ag", "relative_intensity": null, "raman_active": true, "kinetic_energy": "O 85%"}, {"frequency_cm-1": 302, "symmetry": "Bg", "relative_intensity": null, "raman_active": true, "kinetic_energy": "O 59%, Ca 15%"}, {"frequency_cm-1": 319, "symmetry": "Au (∥ b)", "relative_intensity": 9, "raman_active": false, "kinetic_energy": "O 91%"}, {"frequency_cm-1": 330, "symmetry": "Ag", "relative_intensity": null, "raman_active": true, "kinetic_energy": "O 93%"}, {"frequency_cm-1": 344, "symmetry": "Bu (⊥ b)", "relative_intensity": 91, "raman_active": false, "kinetic_energy": "O 76%"}, {"frequency_cm-1": 349, "symmetry": "Bg", "relative_intensity": null, "raman_active": true, "kinetic_energy": "O 82%"}, {"frequency_cm-1": 368, "symmetry": "Bu (⊥ b)", "relative_intensity": 6, "raman_active": false, "kinetic_energy": "O 85%"}, {"frequency_cm-1": 369, "symmetry": "Au (∥ b)", "relative_intensity": 56, "raman_active": false, "kinetic_energy": "O 82%"}, {"frequency_cm-1": 380, "symmetry": "Bu (⊥ b)", "relative_intensity": 15, "raman_active": false, "kinetic_energy": "O 85%"}, {"frequency_cm-1": 386, "symmetry": "Ag", "relative_intensity": null, "raman_active": true, "kinetic_energy": "O 88%"}, {"frequency_cm-1": 399, "symmetry": "Au (∥ b)", "relative_intensity": 13, "raman_active": false, "kinetic_energy": "O 77%, Ge 18%"}, {"frequency_cm-1": 416, "symmetry": "Bg", "relative_intensity": null, "raman_active": true, "kinetic_energy": "O 78%"}, {"frequency_cm-1": 432, "symmetry": "Ag", "relative_intensity": null, "raman_active": true, "kinetic_energy": "O 88%"}, {"frequency_cm-1": 438, "symmetry": "Au (∥ b)", "relative_intensity": 1, "raman_active": false, "kinetic_energy": "O 93%"}, {"frequency_cm-1": 445, "symmetry": "Bg", "relative_intensity": null, "raman_active": true, "kinetic_energy": "O 88%"}, {"frequency_cm-1": 486, "symmetry": "Au (∥ b)", "relative_intensity": 4, "raman_active": false, "kinetic_energy": "O 80%, Ge 20%"}, {"frequency_cm-1": 496, "symmetry": "Bu (⊥ b)", "relative_intensity": 26, "raman_active": false, "kinetic_energy": "O 73%, Ge 25%"}, {"frequency_cm-1": 511, "symmetry": "Bg", "relative_intensity": null, "raman_active": true, "kinetic_energy": "O 71%, Ge 29%"}, {"frequency_cm-1": 542, "symmetry": "Ag", "relative_intensity": null, "raman_active": true, "kinetic_energy": "O 80%, Ge 18%"}, {"frequency_cm-1": 709, "symmetry": "Bu (⊥ b)", "relative_intensity": 77, "raman_active": false, "kinetic_energy": "O 92%", "motion": "stretches Ge–O"}, {"frequency_cm-1": 712, "symmetry": "Ag", "relative_intensity": null, "raman_active": true, "kinetic_energy": "O 92%", "motion": "stretches Ge–O"}, {"frequency_cm-1": 743, "symmetry": "Bg", "relative_intensity": null, "raman_active": true, "kinetic_energy": "O 88%", "motion": "stretches Ge–O"}, {"frequency_cm-1": 745, "symmetry": "Au (∥ b)", "relative_intensity": 36, "raman_active": false, "kinetic_energy": "O 89%", "motion": "stretches Ge–O"}, {"frequency_cm-1": 763, "symmetry": "Bu (⊥ b)", "relative_intensity": 100, "raman_active": false, "kinetic_energy": "O 81%, Ge 19%", "motion": "stretches Ge–O"}, {"frequency_cm-1": 792, "symmetry": "Ag", "relative_intensity": null, "raman_active": true, "kinetic_energy": "O 81%, Ge 19%", "motion": "stretches Ge–O"}, {"frequency_cm-1": 796, "symmetry": "Bg", "relative_intensity": null, "raman_active": true, "kinetic_energy": "O 82%, Ge 17%", "motion": "stretches Ge–O"}, {"frequency_cm-1": 809, "symmetry": "Au (∥ b)", "relative_intensity": 43, "raman_active": false, "kinetic_energy": "O 87%", "motion": "stretches Ge–O"}, {"frequency_cm-1": 815, "symmetry": "Bu (⊥ b)", "relative_intensity": 10, "raman_active": false, "kinetic_energy": "O 88%", "motion": "stretches Ge–O"}, {"frequency_cm-1": 829, "symmetry": "Ag", "relative_intensity": null, "raman_active": true, "kinetic_energy": "O 91%", "motion": "stretches Ge–O"}, {"frequency_cm-1": 834, "symmetry": "Bg", "relative_intensity": null, "raman_active": true, "kinetic_energy": "O 96%", "motion": "stretches Ge–O"}, {"frequency_cm-1": 835, "symmetry": "Au (∥ b)", "relative_intensity": 2, "raman_active": false, "kinetic_energy": "O 92%", "motion": "stretches Ge–O"}]}, "ground_state": {"method": "r²SCAN+U", "program": "dft", "energy_above_hull_meV_per_atom": 0, "magnetic_order": "antiferromagnetic"}, "notes_on_the_results": {"notes": ["The second strongest line, at 344 cm⁻¹, is 91% as strong as the strongest, so a small error could make them change places.", "The Born charges, as means over directions and each element's atoms, are 2.48 for Ca, 2.32 for Co, 3.32 for Ge and −1.91 for O. A line's dipole needn't follow from the mean Born charges, since their principal values run from −2.96 to −1.38 for O."]}, "run_times": {"this_property": ["r²SCAN+U finite-difference Γ-point phonons with their ground state (40 atoms, 45 k-points, spin-polarised): 63 s on one H100 GPU.", "r²SCAN+U single point with Berry-phase polarisation (40 atoms, 72 k-points, spin-polarised): 4 s on one H100 GPU.", "r²SCAN+U single point with Berry-phase polarisation, 13 runs (40 atoms, 72 k-points, spin-polarised): 97 s to 3.9 min each on 16 vCPUs (AMD EPYC), summing to 32 min.", "r²SCAN+U single point with Berry-phase polarisation, 17 runs (40 atoms, 72 k-points, spin-polarised): 5.3 to 32 min each on 4 vCPUs, summing to 3.2 h.", "HSE06 single point (40 atoms, 12 k-points, spin-polarised): 8.1 min on 16 vCPUs (AMD EPYC).", "HSE06 DFPT permittivity and Born charges with their ground state (40 atoms, 12 k-points, further k-points of its own for the field's response, spin-polarised): 13 min on 32 vCPUs (AMD EPYC).", "Together these used 30 vCPU-hours and 67 s of an H100."]}}